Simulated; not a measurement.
{"series": "Loss of NHMe2 from B(NHMe2)Z3 as a neutral molecule, in the gas", "what_changes": "the ligand Z, which stays", "about": "These values are gathered from the members' own records, and the series may have further members that aren't given here. A pair of members is compared in the methods that have both. The methods disagree on it if two put it in opposite orders, each by more than any stated margin, and it's otherwise too close to tell if one is within that margin. Signs are counted likewise. A percentage is null where the mean size is within the margin. Agreement between methods doesn't show that they're right.", "quantities": [{"quantity": "the reaction's enthalpy at 298 K, in kJ/mol", "methods_and_checks": ["Single points, in Gaussian bases, on PBE0-D3(BJ) structures, with shared vibrational and spin–orbit terms. CCSD(T) is in a triple-zeta basis, with MP2's correction to quadruple zeta. A member may never have been made. The check that follows covers only the members that are marked as within it. On 25 measured binding enthalpies of neutral ligands (mostly CO on transition metals, and amines and ethers on group 13), ωB97M-V is off by a mean of 13 kJ/mol (12%), and misses the marks that were set beforehand."], "members": [{"member": "BH3(NHMe2) (Z = H)", "note": "It's within the check.", "ωB97M-V": 152.0, "PBE0-D3(BJ)": 161.6, "r²SCAN-D4": 159.3, "ωB97M(2)": 155.2, "CCSD(T)": 151.8}, {"member": "BMe3(NHMe2) (Z = Me)", "note": "It's within the check.", "ωB97M-V": 76.8, "PBE0-D3(BJ)": 77.8, "r²SCAN-D4": 74.2, "ωB97M(2)": 82.1, "CCSD(T)": 85.5}, {"member": "BF3(NHMe2) (Z = F)", "note": "It's within the check.", "ωB97M-V": 118.4, "PBE0-D3(BJ)": 116.5, "r²SCAN-D4": 119.9, "ωB97M(2)": 119.7, "CCSD(T)": 119.3}, {"member": "BCl3(NHMe2) (Z = Cl)", "note": "It's within the check.", "ωB97M-V": 135.0, "PBE0-D3(BJ)": 134.1, "r²SCAN-D4": 127.7, "ωB97M(2)": 138.2, "CCSD(T)": 138.7}, {"member": "BBr3(NHMe2) (Z = Br)", "note": "It's within the check.", "ωB97M-V": 145.3, "PBE0-D3(BJ)": 144.1, "r²SCAN-D4": 134.5, "ωB97M(2)": 149.3, "CCSD(T)": 151.0}], "agreement": {"margin": 4.0, "all methods": {"on_each_member's_sign": {"agree": 5, "disagree": 0}, "on_each_pair's_order": {"agree": 9, "disagree": 0, "too_close_to_tell": 1}}, "PBE0-D3(BJ) against ωB97M-V": {"on_each_member's_sign": {"agree": 5, "disagree": 0}, "on_each_pair's_order": {"agree": 10, "disagree": 0}, "mean_difference": 1.32, "mean_absolute_difference_as_percent_of_the_mean_size": 2.3, "mean_absolute_difference_in_changes_between_members_as_percent_of_their_mean_size": 14.2}, "r²SCAN-D4 against ωB97M-V": {"on_each_member's_sign": {"agree": 5, "disagree": 0}, "on_each_pair's_order": {"agree": 10, "disagree": 0}, "mean_difference": -2.38, "mean_absolute_difference_as_percent_of_the_mean_size": 4.7, "mean_absolute_difference_in_changes_between_members_as_percent_of_their_mean_size": 25.4}, "ωB97M(2) against ωB97M-V": {"on_each_member's_sign": {"agree": 5, "disagree": 0}, "on_each_pair's_order": {"agree": 10, "disagree": 0}, "mean_difference": 3.4, "mean_absolute_difference_as_percent_of_the_mean_size": 2.7, "mean_absolute_difference_in_changes_between_members_as_percent_of_their_mean_size": 5.0}, "CCSD(T) against ωB97M-V": {"on_each_member's_sign": {"agree": 5, "disagree": 0}, "on_each_pair's_order": {"agree": 9, "disagree": 0, "too_close_to_tell": 1}, "mean_difference": 3.76, "mean_absolute_difference_as_percent_of_the_mean_size": 3.1, "mean_absolute_difference_in_changes_between_members_as_percent_of_their_mean_size": 12.7}}}, {"quantity": "the length of the bond that breaks, in Å", "methods_and_checks": ["Relaxed in PBE0-D3(BJ), in the DFT code. On 33 measured gas-phase bond lengths, PBE0-D3(BJ) is off by a mean of 0.009 Å (0.5%), and passes the marks that were set beforehand."], "members": [{"member": "BH3(NHMe2) (Z = H)", "PBE0-D3(BJ)": 1.623}, {"member": "BMe3(NHMe2) (Z = Me)", "PBE0-D3(BJ)": 1.688}, {"member": "BF3(NHMe2) (Z = F)", "PBE0-D3(BJ)": 1.656}, {"member": "BCl3(NHMe2) (Z = Cl)", "PBE0-D3(BJ)": 1.625}, {"member": "BBr3(NHMe2) (Z = Br)", "PBE0-D3(BJ)": 1.615}]}]}